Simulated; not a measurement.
{"kind": "a ferroelectric domain wall's energy and its barrier to moving", "material": "Hf₀.₅Zr₀.₅O₂ (ordered, in planes that alternate along c)", "phase": "the polar orthorhombic phase (Pca2₁), with its long axis a, its polar and spacer layers of oxygen stacked along b, and its polar axis c. Its non-polar parent is taken as the cubic fluorite", "condition": "a bulk crystal strained across its polar axis, by −3% in both directions, with c relaxed, as in a film", "wall": "180° wall on (010), with the tetragonal pattern reversed and the polar layers in register, which is locally Pbca", "domains": "B is A under the operation (a,b,−c) about a cation's site of the cubic fluorite. The tetragonal pattern is the oxygen columns' alternating shift along a.", "route": "As the wall moves, each oxygen stays within its own tetrahedron of cations. A layer at the wall can shear into the monoclinic phase, which may be lower, and isn't counted as a form of this wall.", "method": "Plane-wave PAW DFT at 0 K, with no applied field and no zero-point energy, in our DFT code, whose builds are named with the runs below. The main method is r²SCAN+rVV10, on whose forces the structures were relaxed. The periodic cell has 132 sites and two walls, and is 54 Å long. Its first two vectors are the single domain's, and its third was free, under that domain's own stress, so that the energies are enthalpies. The two domains were joined at a plane and relaxed, from 1 start. The learned potential PET-MAD then relaxed 15 shaken or shifted copies of one wall, and found no other low form that passed our tests, which bar a sheared one. The step is a climbing elastic band of 11 images, on which one wall moves by 4.89 Å to its next like place, everywhere at once. PET-MAD relaxed 4 starting paths, and DFT 2 of them, with steps that the potential proposed. The barrier counts from the wall's own form, and a band can pass a monoclinic layer that lies lower than its images show. For those starts and steps, a rough term for long-range electric fields was added to the potential. All that was done again in r²SCAN and PBEsol, each from its own relaxed crystal. The values in LDA and HSE06 are single points on the main method's structures, stretched to each one's own lattice, which tend to agree better than separate relaxations would. Our DFT code's energies are on a 4×4×1 k-mesh through Γ, where the relaxations had it shifted, at a cutoff of 540 eV (510 in HSE06). Its search for lower electronic states was on for each of those points, which were closed shells, without spin. A real wall moves far more easily, by small nuclei and with the help of heat.", "numerical_checks": "In a few early wurtzites and PbTiO₃, VASP's wall energies and barriers on the same structures lay within 3% of these. In 19 walls a search three times as wide changed no energy by over 0.1%, and lowered no barrier by over 3.4 mJ/m² (7%). In short cells of 17 wurtzites and PbTiO₃ the RPA's wall energies lay 3 to 14% over r²SCAN's, and its barriers within 9%. In AgI, CuI and CuBr its energies were 25 to 290% higher, and its barriers up to 41%. In nine fluorites its energies lay within 3%, but for the Pbca wall's, which were about 10 mJ/m² (35 to 71%) lower, and its barriers were up to 54% higher. In longer cells GaN's values moved by under 1%, and the energy and barrier of PbTiO₃'s 90° wall by 1.5 and 11%.", "series": ["The 180° wall on (010), with the tetragonal pattern reversed and the polar layers in register, which is locally Pbca, moving so that each oxygen stays within its own tetrahedron of cations, in bulk Hf₀.₅Zr₀.₅O₂ (ordered, in planes that alternate along c) that is strained across its polar axis, changing the biaxial strain"], "lab_check": "No measured wall energy, barrier or binding energy was found for HfO₂ or ZrO₂, so these values are unchecked. Of the first twelve 180° walls calculated in Hf₀.₅Zr₀.₅O₂, the main method's lowest is the one that is locally Pbca, which is the one that has been imaged (PMC8814215). That is a weak test, since earlier calculations agree. A preprint's line scans find more La at two of HfO₂'s walls than in the domains (arXiv:2603.15041), and our mark, set beforehand, was that La paired with a vacancy binds by over 0.05 eV at more than half of the walls. It does so at four of the six that were calculated, one of them by only 0.07 eV, and the other two give no binding, since the vacancy hops. That too is weak, as it tests only a sign, and our rule for telling a hop was settled after those runs.", "wall_energy_mJ_per_m2": {"r²SCAN+rVV10": -90.6, "r²SCAN": -81.8, "PBEsol": -79.2, "LDA": -84.5, "HSE06": -75.6}, "barrier_to_one_step_mJ_per_m2": {"r²SCAN+rVV10": 423.4, "r²SCAN": 412.8, "PBEsol": 379.9, "LDA": 374.8, "HSE06": 387.0}, "agreement": "The methods agree on the sign of the wall's energy, and span 17% of the largest value. The methods agree on the sign of the barrier, and span 11% of the largest value.", "frame": "The wall lies in the xy plane, with the domain A above it and B below, and a step moves it upwards, so that B grows. From the non-polar parent, A's cations are shifted against its anions towards +x, and B's towards −x, and at a 90° wall both towards +z as well. A row is a line of atoms along x.", "in_r²SCAN+rVV10": {"single_domain": {"lattice_Å": {"a": 5.093, "b": 4.888, "c": 5.169}, "tensile_stress_GPa": {"a": -16.6, "b": -15.1, "c": 0.0}, "change_of_polarisation_as_the_wall_passes_by_Berry_phases_µC_per_cm2": 127.5}, "expansion_across_the_wall_pm": -4, "offset_of_A's_cation_lattice_from_B's_along_x_and_y_pm": [-9, 0], "rows_across_the_wall": {"columns": "element, height above the wall (Å), shift along x (Å) from the middle of its four cations in the cubic parent", "rows": ["O -7.3 0.623", "O -7.3 0.625", "O -4.9 -0.002", "O -4.9 -0.003", "O -2.4 0.642", "O -2.4 0.655", "O 0.0 0.016", "O 0.0 -0.016", "O 2.4 -0.655", "O 2.4 -0.642", "O 4.9 0.003", "O 4.9 0.002", "O 7.3 -0.625", "O 7.3 -0.623"]}, "bonds_and_charges": {"about": "An ion's neighbours are the counter-ions within 1.27 times the mean of its three shortest bonds.", "in_a_domain": {"O": {"least_and_most_Bader_charge": [-1.36, -1.34]}, "Hf": {"ions_by_number_of_neighbours": {"7": 2}, "shortest_mean_longest_bond_Å": [2.002, 2.118, 2.189], "least_and_most_Bader_charge": [2.72, 2.72]}, "Zr": {"ions_by_number_of_neighbours": {"7": 2}, "shortest_mean_longest_bond_Å": [2.004, 2.134, 2.205], "least_and_most_Bader_charge": [2.68, 2.68]}}, "within_2.9_Å_of_the_wall": {"O": {"least_and_most_Bader_charge": [-1.36, -1.34]}, "Hf": {"ions_by_number_of_neighbours": {"7": 2}, "shortest_mean_longest_bond_Å": [2.001, 2.117, 2.187], "least_and_most_Bader_charge": [2.72, 2.72]}, "Zr": {"ions_by_number_of_neighbours": {"7": 2}, "shortest_mean_longest_bond_Å": [2.003, 2.132, 2.204], "least_and_most_Bader_charge": [2.68, 2.68]}}, "the_same_at_the_top_of_the_step": {"Hf": {"ions_by_number_of_neighbours": {"7": 1, "8": 1}, "shortest_mean_longest_bond_Å": [2.0, 2.156, 2.447], "least_and_most_Bader_charge": [2.71, 2.75]}, "Zr": {"ions_by_number_of_neighbours": {"7": 1, "8": 1}, "shortest_mean_longest_bond_Å": [1.999, 2.167, 2.418], "least_and_most_Bader_charge": [2.68, 2.71]}, "O": {"least_and_most_Bader_charge": [-1.37, -1.31]}}}, "step": {"wall's_area_in_the_cell_Å2": 26.3, "images'_energies_meV": [0, 102, 469, 695, 451, 308, 324, 354, 462, 696, 468, 112, 0], "share_of_the_step's_dipole_by_formal_charges": [0.0, 0.06, 0.19, 0.34, 0.5, 0.5, 0.5, 0.5, 0.5, 0.65, 0.81, 0.93, 1.0], "furthest_move": "O, by 1.88 Å", "order": "The cell's 2 moving rows go one after another.", "field_that_would_tilt_every_image_below_the_start_to_first_order_MV_per_cm": 25.0}}, "in_r²SCAN": {"lattice_Å": {"a": 5.108, "b": 4.899, "c": 5.181}, "tensile_stress_GPa": {"a": -16.1, "b": -15.0, "c": 0.0}, "change_of_polarisation_as_the_wall_passes_by_Berry_phases_µC_per_cm2": 124.7}, "in_PBEsol": {"lattice_Å": {"a": 5.085, "b": 4.883, "c": 5.165}, "tensile_stress_GPa": {"a": -15.9, "b": -14.5, "c": 0.0}, "change_of_polarisation_as_the_wall_passes_by_Berry_phases_µC_per_cm2": 127.9}, "band_edges": {"about": "On the k-mesh, with the potentials lined up in the middles of the domains.", "r²SCAN+rVV10": {"gap_of_a_single_domain_eV": 4.493, "gap_of_the_cell_with_walls_eV": 4.474, "shifts_of_its_valence_and_conduction_edges_eV": [-0.01, -0.03]}, "HSE06": {"gap_of_a_single_domain_eV": 5.618, "gap_of_the_cell_with_walls_eV": 5.602, "shifts_of_its_valence_and_conduction_edges_eV": [-0.01, -0.03]}}, "structure_in_r²SCAN+rVV10": {"about": "The atoms within 5.5 Å of the plane where the domains were joined, in Å.", "cell": [[5.169, 0.0, 0.0], [0.0, 5.093, 0.0], [-0.001, -0.001, 53.685]], "atoms": ["O 1.327 1.311 -4.635", "O 3.929 1.231 -4.639", "O 1.326 3.860 -5.110", "O 3.927 3.775 -5.105", "Hf 0.048 2.719 -3.756", "Zr 2.632 -0.171 -3.747", "O 1.972 0.598 -2.012", "O 4.566 1.910 -2.039", "O 1.982 3.149 -2.849", "O 4.582 4.454 -2.826", "Hf 0.038 0.178 -1.109", "Zr 2.622 2.373 -1.116", "O 1.302 1.340 0.245", "O 3.904 1.209 0.246", "O 1.270 3.756 -0.251", "O 3.872 3.887 -0.250", "Hf -0.034 2.725 1.105", "Zr 2.552 -0.173 1.111", "O 0.592 1.908 2.821", "O 3.192 0.604 2.843", "O 0.607 4.457 2.033", "O 3.202 3.145 2.007", "Hf -0.043 0.173 3.751", "Zr 2.542 2.377 3.743", "O 1.247 1.230 5.100", "O 3.848 1.315 5.104", "O 1.246 3.779 4.634", "O 3.847 3.859 4.631"]}, "run_times": ["r²SCAN+rVV10 relaxation of the unit cell in our DFT code, with starts or steps proposed by the learned potential PET-MAD, and its Berry phases, 2 runs (12 atoms): 55 to 87 s each on 8 vCPUs (AMD EPYC).", "r²SCAN+rVV10 relaxations and elastic bands of a clean wall in our DFT code, with starts or steps proposed by the learned potential PET-MAD and a rough term for long-range fields, 2 runs (132 atoms): 6,782 to 17,827 s each on 16 vCPUs (AMD EPYC).", "r²SCAN+rVV10 single points in our DFT code, with a search for lower electronic states (132 atoms): 1,372 s on 16 vCPUs (Intel Xeon).", "LDA relaxation of the unit cell in our DFT code, with starts or steps proposed by the learned potential PET-MAD, and its Berry phases, 2 runs (12 atoms): 55 to 130 s each on 8 vCPUs (AMD EPYC).", "LDA single points in our DFT code, with a search for lower electronic states (132 atoms): 368 s on 16 vCPUs (Intel Xeon).", "HSE06 relaxation of the unit cell in our DFT code, with starts or steps proposed by the learned potential PET-MAD, 2 runs (12 atoms): 60 to 137 s each on 8 vCPUs (AMD EPYC).", "HSE06 single points in our DFT code, with a search for lower electronic states (132 atoms): 137 s on one H100.", "r²SCAN relaxation of the unit cell in our DFT code, with starts or steps proposed by the learned potential PET-MAD, and its Berry phases, 2 runs (12 atoms): 61 to 90 s each on 8 vCPUs (AMD EPYC).", "r²SCAN relaxations and elastic bands of a clean wall in our DFT code, with starts or steps proposed by the learned potential PET-MAD and a rough term for long-range fields, 2 runs (132 atoms): 8,943 to 15,987 s each on 16 vCPUs (AMD EPYC).", "r²SCAN single points in our DFT code, with a search for lower electronic states (132 atoms): 1,104 s on 16 vCPUs (AMD EPYC).", "PBEsol relaxation of the unit cell in our DFT code, with starts or steps proposed by the learned potential PET-MAD, and its Berry phases, 2 runs (12 atoms): 62 to 88 s each on 8 vCPUs (AMD EPYC).", "PBEsol relaxations and elastic bands of a clean wall in our DFT code, with starts or steps proposed by the learned potential PET-MAD and a rough term for long-range fields, 2 runs (132 atoms): 10,153 to 17,890 s each on 16 vCPUs (AMD EPYC, Intel Xeon).", "PBEsol single points in our DFT code, with a search for lower electronic states (132 atoms): 591 s on 16 vCPUs (Intel Xeon)."]}